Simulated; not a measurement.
{"formula": "Ca3PbPo4", "space_group": "Pmmm", "property": "refractive index and optical absorption", "method": {"name": "r²SCAN+rVV10 by independent particles, moved to HSE06's gap, without excitons, local fields, phonons or spin–orbit coupling", "program": "dft", "known_error": "In our test on PbTe, whose gap spin–orbit coupling nearly closes, this method falsely made it a solar cell of 28% efficiency."}, "notes": ["If p, d or f levels of Pb and Po form a band edge, spin–orbit coupling mixes them, which can shrink the spread between polarisations.", "The onsets share the error of HSE06's gap. In our tests on 56 compounds of Tl, Pb or Bi, HSE06 without spin–orbit coupling missed the measured gap by 0.5 eV on average, and was usually too wide.", "Coordinates of k are in the reciprocal axes of the conventional cell.", "The remaining notes are on the crystal's structure and ground state.", "Nearly all the compounds of Po from which the hull is built are copies of like elements' compounds, so a missing competing phase is likelier than usual.", "The ground state's two gaps alone don't show whether spin–orbit coupling has inverted the bands.", "Without spin–orbit coupling, the gap in r²SCAN+rVV10 of a compound of Pb, Bi or Po can be far wider than the real one, as it is in PbTe and Bi₂Te₃.", "With spin–orbit coupling a gap in r²SCAN+rVV10 is usually too narrow, unless the bands are inverted, so it needn't be nearer the real one than the gap without."], "caution": "Some of these results are doubtful; see the notes after them.", "structure": {"cell": {"a": 4.622, "b": 6.535, "c": 9.269}, "sites": [["Ca", "1a", 0, 0, 0], ["Ca", "2t", 0.5, 0.5, 0.249], ["Pb", "1c", 0, 0, 0.5], ["Po", "1e", 0, 0.5, 0], ["Po", "1g", 0, 0.5, 0.5], ["Po", "2s", 0.5, 0, 0.2454]], "relaxed_in": "r²SCAN+rVV10", "starting_structure": "a guess, made by putting other elements into a structure that a learned potential had relaxed, and scaling its cell"}, "values": {"refractive_index_at_long_wavelengths": 3.13, "electronic_permittivity": 9.82, "refractive_index_at_589_nm": 3.93, "refractive_index_at_589_nm_by_polarisation": {"along a": 3.58, "along b": 4.65, "along c": 3.55}, "birefringence_at_long_wavelengths": 0.369, "birefringence_at_589_nm": 1.098, "abbe_number": null, "onset_of_direct_absorption_at_1_per_μm_eV": 1.69, "onset_above_band_gap_eV": 0.0, "onset_of_direct_absorption_at_10_per_μm_eV": 1.86, "direct_absorption_at_589_nm_per_μm": 14, "efficiency_of_an_ideal_solar_cell_0.5_μm_thick_by_direct_absorption_percent": 28.9}, "ground_state": {"method": "r²SCAN+rVV10", "program": "dft", "energy_above_hull_meV_per_atom": 14, "magnetic_order": "none"}, "notes_on_the_results": {"notes": ["Spin–orbit coupling takes much of HSE06's gap, so this spectrum, which lacks it, may be far from the real one.", "Every transition is moved up by 0.15 eV, which makes the least direct gap 1.68 eV, as in HSE06. That is also its band gap.", "The transition across r²SCAN+rVV10's least direct gap, at the zone-boundary point k = (0.5, 0.5, 0), is allowed: its Kane energy 2|p|²/m is 9.73 eV, as a mean over polarisations (0.00 along a, 29 along b and 0.00 along c).", "Some polarisation reaches 1 per μm at 1.68 eV, and at 2.48 eV all of them do, a spread of 0.80 eV. By axis, it is first reached at 2.48 eV along a, 1.68 eV along b and 2.39 eV along c.", "Up to 9 eV, the mean ε₂, smoothed by 0.1 eV, has peaks of 7.3 at 2.2 eV and 18 at 3.8 eV.", "Light of 589 nm lies above the direct gap, so the index there is the real part of a complex one, which we haven't tested and which can change fast with the wavelength. The mean index doesn't rise from 656 nm to 486, where it is 3.89 and 3.76, so it has no Abbe number.", "The mean indices, the absorption, its onsets and the efficiency are from n and k averaged over the three principal polarisations, whose permittivities are the eigenvalues of the complex tensor. The electronic permittivity is the mean of those eigenvalues in the static limit, and so needn't be the mean index squared. At 589 nm the three polarisations have indices of 3.55, 3.58 and 4.65, and coefficients 4πk/λ of under 0.01, 0.04 and 42 per μm. Where the polarisations differ much, a real film or powder can be far from their mean, depending on its grains' size and orientation.", "Sunlight (AM1.5G) offers 23.0 mA/cm² above the band gap of 1.68 eV, of which a film 500 nm thick on a mirror, with no reflection at its front, absorbs 22.7. With only the radiative loss of a perfect absorber with that gap, a film's efficiency would be 28.9%.", "Spin–orbit coupling, which is left out, narrows the least direct gap by 0.51 eV, and may move the onsets by as much. A solar cell's efficiency could be far from this one.", "Spin–orbit coupling may invert these bands, which would make this spectrum's edge false."]}, "run_times": {"this_property": ["HSE06 single point with band energies (8 atoms, 32 k-points, bands at 5 k-points): 26 s on 16 vCPUs (Intel Xeon).", "r²SCAN+rVV10 single point with independent-particle optics, 2 runs (8 atoms, 72 k-points): 38 s (1 k-point for the optics, 32 empty bands) and 18 min (64 empty bands, k·p interpolation between the k-points) on 4 vCPUs (Intel Xeon).", "Together these used 83 vCPU-minutes."]}}